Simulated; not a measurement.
{"formula": "BaCu2Si2O7", "space_group": "Pnma", "property": "lattice thermal conductivity", "of": {"temperature_K": 600}, "method": {"name": "the phonons' Boltzmann equation with three-phonon, four-phonon and isotope scattering but none by spins, and wave-like tunnelling between branches, on forces from r²SCAN", "program": "The DFT code, phono3py 4.13 and FourPhonon 1.3, with our own scripts for the force constants", "known_error": "In our test of r²SCAN near 300 K on 44 crystals that are bonded in three dimensions, it lay typically 13% above single crystals' measured values and 50% above polycrystals', and one in ten was off by a factor of 2. None of those was a metal or a magnet, or held hydrogen."}, "notes": ["The conductivity is a mean over directions, for the perfect lattice as it is at 0 K, whether or not that survives to this temperature.", "The force constants were fitted to the forces in 36 randomly displaced supercells, with Born charges found by perturbation theory with PBEsol+U, on the crystal as relaxed in that, with a U of 7 eV on Cu.", "The forces are those of the antiferromagnetic state that was calculated, at 0 K. Heat that the spins carry is left out, and so is their scattering of phonons. That scattering would lower the lattice's part, above all where the spins are disordered. In our test at 300 K, MnF₂, MnO and MnTe, and NiO and Fe₂O₃ with a U, came out at 0.7 to 1.4 times their measured conductivities, but Cr₂O₃ at 3.4 times.", "The strongest bonds set the cubic forces' share, which says little of a loosely held atom.", "The carriers' medians are weighted by the heat that each mode carries, and that of the free path needn't be the product of the other two. These medians follow whichever modes still carry the heat, so more scattering can raise them.", "Branches are counted from the lowest at each wavevector.", "The phonons' mesh has 75 wavevectors, and a listed mode's share of the heat is that of all its equivalent wavevectors together. The modes nearest Γ also stand for the longer waves that the mesh misses, so their shares, and those of the lowest frequencies, depend on the mesh. The four-phonon rates are sampled at random, so the lifetime and share of a mode that is scattered mostly that way can be far off.", "Tunnelling between branches is in the conductivity, and is left out of the shares of the heat and of the medians.", "An element's sites are numbered in the order in which the structure lists them.", "The heat capacity and the diffusivity too are the vibrations' alone.", "Wavevectors q are in the reciprocal axes of the conventional cell.", "The remaining notes are on the crystal's structure and ground state.", "r²SCAN can choose the wrong magnetic order, or give one to a crystal that really has none."], "caution": "The crystal's structure or ground state is in some doubt; see the notes after the results.", "values": {"conductivity_W_per_m_K": 2.0, "conductivity_by_axis_W_per_m_K": {"a": 1.5, "b": 2.2, "c": 2.3}, "isotopically_pure_conductivity_W_per_m_K": 2.0, "conductivity_in_100_nm_grains_W_per_m_K": 1.8, "conductivity_by_axis_within_one_100_nm_grain_W_per_m_K": {"a": 1.3, "b": 2.1, "c": 2.0}, "frequency_below_which_heat_is_carried_in_100_nm_grains_cm-1": {"50%": 68, "90%": 322}, "percent_of_heat_by_the_lowest_three_branches_in_100_nm_grains": 46, "lattice_thermal_diffusivity_mm2_per_s": 0.7, "isochoric_heat_capacity_MJ_per_m3_K": 2.83, "heat_carriers": {"median_free_path_nm": 11, "median_speed_km_per_s": 2.6, "median_lifetime_ps": 3.5, "percent_of_heat_capacity_that_carries_half_the_heat": 0.71}, "frequency_below_which_heat_is_carried_cm-1": {"50%": 56, "90%": 287}, "percent_of_heat_by_frequency_cm-1": {"0 to 50": 41, "50 to 100": 27, "100 to 150": 10, "150 to 200": 4, "200 to 250": 5, "250 to 300": 4, "300 to 350": 2, "350 to 400": 1, "400 to 450": 1, "450 to 500": 2, "over 500": 4}, "percent_of_heat_by_branch": {"1": 29, "2": 19, "3": 5, "4": 2, "5": 1, "6": 2, "7 to 144": 41}, "modes_that_carry_the_most_heat": [{"branch": 1, "at": "q = (0, 0, 1/5)", "equivalent_wavevectors": 2, "frequency_cm-1": 29, "speed_km_per_s": 3.1, "lifetime_ps": 29, "percent_of_heat": 7.0}, {"branch": 1, "at": "q = (1/5, 0, 0)", "equivalent_wavevectors": 2, "frequency_cm-1": 28, "speed_km_per_s": 2.6, "lifetime_ps": 28, "percent_of_heat": 4.8}, {"branch": 2, "at": "q = (1/5, 1/3, 1/5)", "equivalent_wavevectors": 8, "frequency_cm-1": 51, "speed_km_per_s": 2.5, "lifetime_ps": 7.1, "percent_of_heat": 3.4}, {"branch": 1, "at": "q = (0, 1/3, 0)", "equivalent_wavevectors": 2, "frequency_cm-1": 26, "speed_km_per_s": 3.0, "lifetime_ps": 14, "percent_of_heat": 2.9}, {"branch": 2, "at": "q = (1/5, 0, 0)", "equivalent_wavevectors": 2, "frequency_cm-1": 31, "speed_km_per_s": 3.0, "lifetime_ps": 13, "percent_of_heat": 2.8}, {"branch": 1, "at": "q = (0, 1/3, 1/5)", "equivalent_wavevectors": 4, "frequency_cm-1": 37, "speed_km_per_s": 2.6, "lifetime_ps": 9.7, "percent_of_heat": 2.8}, {"branch": 2, "at": "q = (1/5, 1/3, 0)", "equivalent_wavevectors": 4, "frequency_cm-1": 39, "speed_km_per_s": 2.6, "lifetime_ps": 9.6, "percent_of_heat": 2.7}, {"branch": 1, "at": "q = (1/5, 1/3, 1/5)", "equivalent_wavevectors": 8, "frequency_cm-1": 42, "speed_km_per_s": 2.7, "lifetime_ps": 4.8, "percent_of_heat": 2.7}], "heat_capacity_weighted_anharmonic_linewidth_percent_of_frequency": 3.6, "cubic_forces_at_classical_thermal_displacements_percent_of_harmonic": 21, "four_phonon_percent_of_heat_carrying_phonons_scattering": 17, "tunnelling_percent_of_conductivity": 32}, "structure": {"cell": {"a": 6.854, "b": 13.147, "c": 6.939}, "sites": [["Ba", "4c", 0.0108, 0.25, 0.0393], ["Cu", "8d", 0.2241, 0.5037, 0.7882], ["Si", "8d", 0.0002, 0.634, 0.4774], ["O", "4c", 0.4044, 0.25, 0.9894], ["O", "8d", 0.0729, 0.1162, 0.7412], ["O", "8d", 0.1695, 0.1332, 0.3596], ["O", "8d", 0.1818, 0.5575, 0.5294]], "relaxed_in": "r²SCAN", "starting_structure": "a measured one from the Crystallography Open Database"}, "ground_state": {"method": "r²SCAN", "program": "dft", "energy_above_hull_meV_per_atom": 6, "magnetic_order": "antiferromagnetic"}, "notes_on_the_results": {"notes": ["The conductivity would be 16% higher without four-phonon scattering, and unchanged in the relaxation-time approximation.", "Our own correction for the longest sound waves, which phono3py's mesh samples poorly, gives 13% of the conductivity.", "The grains' walls are taken to scatter every phonon. The conductivity in grains includes 0.64 W/(m K) of tunnelling, which was calculated again with the walls' scattering added to the modes' widths. The values by axis within one grain include tunnelling.", "Tunnelling isn't calculated again for the mean values without four-phonon scattering and with one isotope of each element, but is held at 0.64 W/(m K).", "By the fitted force constants, the lowest optical mode at Γ is 51 cm⁻¹, with 39% of its kinetic energy on Ba, 29% on O (13% on O2 and 12% on O3) and 28% on Cu; and the lowest mode of the waves that double the cell, at q = (0, 1/2, 0), is 38 cm⁻¹, moving the atoms mostly along a, with 37% of its kinetic energy on Ba, 27% on Cu, 25% on O and 11% on Si. Under 40 cm⁻¹ the fit can be off by tens of cm⁻¹, and can hide a weak instability. A mode can be low because its atoms are heavy, so these shares needn't show which atom is held most loosely.", "A separate calculation of its harmonic spectrum, by frozen waves, found no imaginary mode at its own wavevectors.", "The remaining notes are on the crystal's structure and ground state.", "Without a U, the gap in r²SCAN of a compound with moments on an open d shell can be several times too narrow."]}, "run_times": {"this_property": ["Drawing of randomly displaced supercells: 4 s on 4 vCPUs (Intel Xeon).", "r²SCAN single point, 40 runs (spin-polarised): from 65 s (192 atoms, 3 k-points) to 5.1 min (240 atoms, 8 k-points) on 16 vCPUs (AMD EPYC), summing to 82 min.", "PBEsol+U single point, 2 runs (48 atoms, 18 k-points, spin-polarised): 57 to 60 s each on 4 vCPUs (AMD EPYC).", "PBEsol+U single point (48 atoms, 64 k-points, spin-polarised): 50 s on 16 vCPUs (AMD EPYC).", "PBEsol+U search for the lowest filling of the orbitals (48 atoms, 8 k-points, spin-polarised, light settings): 1.7 min on 4 vCPUs (AMD EPYC).", "PBEsol+U relaxation (48 atoms, 18 k-points, spin-polarised, 7 steps): 53 s on 16 vCPUs (AMD EPYC).", "PBEsol+U single point with band energies, 3 runs (48 atoms, 64 k-points, spin-polarised): from 61 s (bands at 23 k-points) to 1.8 min (bands at 54 k-points) on 16 vCPUs (AMD EPYC), summing to 4.5 min.", "PBEsol+U DFPT permittivity and Born charges with their ground state (48 atoms, 24 k-points, further k-points of its own for the field's response, spin-polarised): 2.1 min on 16 vCPUs (AMD EPYC).", "phono3py and FourPhonon, phonon Boltzmann transport with three-phonon scattering and randomly sampled four-phonon processes, after a fit of force constants to given forces (48 atoms, 75 three-phonon q-points): 6.3 min on 16 vCPUs (AMD EPYC).", "Together these used 26 vCPU-hours."]}}